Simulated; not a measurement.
{"formula": "C6H18Cl3InO3S3", "space_group": "P-1", "property": "electric field gradients and quadrupole couplings", "method": {"name": "r²SCAN+rVV10", "program": "dft", "known_error": "In our tests on 74 crystals, 83 quadrupole couplings of various elements lay typically 10% from the measured ones, and within 25% four times in five, though small ones can be far off."}, "notes": ["The gradients are for atoms at rest. Vzz is the tensor's principal value of largest size. A coupling is the size of eQVzz/h, for the isotope's tabulated quadrupole moment Q (Stone, IAEA, INDC(NDS)-0833, 2021). A site's number counts its element's sites in the structure's order.", "Spin–orbit coupling is left out, which can move the gradients at and beside In. In our tests it moved some heavy elements' by next to nothing, and Bi's in Bi₂Se₃ by over half.", "Our tests had no ²H. Where water or a CH₃, NH₃ or NH₄ group turns, a measured coupling is an average, and can be far smaller.", "The remaining notes are on the crystal's structure and ground state.", "In a crystal of molecules, the gap in r²SCAN+rVV10 was typically 35 to 45% narrower than by G₀W₀ in our tests."], "caution": "The crystal's structure or ground state is in some doubt; see the notes after the results.", "values": {"sites": {"In": {"Vzz_1e21_V_per_m2": 2.48, "asymmetry": 0.6, "isotope": "115In", "quadrupole_coupling_size_MHz": 46.4, "highest_NQR_line_MHz": 7.5}, "H1": {"Vzz_1e21_V_per_m2": 2.75, "asymmetry": 0.02, "isotope": "2H", "quadrupole_coupling_size_MHz": 0.19, "highest_NQR_line_MHz": 0.143}, "H2": {"Vzz_1e21_V_per_m2": 2.73, "asymmetry": 0.03, "isotope": "2H", "quadrupole_coupling_size_MHz": 0.188, "highest_NQR_line_MHz": 0.143}, "H3": {"Vzz_1e21_V_per_m2": 2.78, "asymmetry": 0.03, "isotope": "2H", "quadrupole_coupling_size_MHz": 0.192, "highest_NQR_line_MHz": 0.145}, "H4": {"Vzz_1e21_V_per_m2": 2.82, "asymmetry": 0.03, "isotope": "2H", "quadrupole_coupling_size_MHz": 0.195, "highest_NQR_line_MHz": 0.148}, "H5": {"Vzz_1e21_V_per_m2": 2.67, "asymmetry": 0.03, "isotope": "2H", "quadrupole_coupling_size_MHz": 0.184, "highest_NQR_line_MHz": 0.14}, "H6": {"Vzz_1e21_V_per_m2": 2.78, "asymmetry": 0.04, "isotope": "2H", "quadrupole_coupling_size_MHz": 0.192, "highest_NQR_line_MHz": 0.146}, "H7": {"Vzz_1e21_V_per_m2": 2.73, "asymmetry": 0.03, "isotope": "2H", "quadrupole_coupling_size_MHz": 0.189, "highest_NQR_line_MHz": 0.143}, "H8": {"Vzz_1e21_V_per_m2": 2.72, "asymmetry": 0.05, "isotope": "2H", "quadrupole_coupling_size_MHz": 0.188, "highest_NQR_line_MHz": 0.144}, "H9": {"Vzz_1e21_V_per_m2": 2.83, "asymmetry": 0.05, "isotope": "2H", "quadrupole_coupling_size_MHz": 0.196, "highest_NQR_line_MHz": 0.149}, "H10": {"Vzz_1e21_V_per_m2": 2.71, "asymmetry": 0.05, "isotope": "2H", "quadrupole_coupling_size_MHz": 0.187, "highest_NQR_line_MHz": 0.143}, "H11": {"Vzz_1e21_V_per_m2": 2.72, "asymmetry": 0.04, "isotope": "2H", "quadrupole_coupling_size_MHz": 0.188, "highest_NQR_line_MHz": 0.143}, "H12": {"Vzz_1e21_V_per_m2": 2.67, "asymmetry": 0.03, "isotope": "2H", "quadrupole_coupling_size_MHz": 0.185, "highest_NQR_line_MHz": 0.14}, "H13": {"Vzz_1e21_V_per_m2": 2.81, "asymmetry": 0.02, "isotope": "2H", "quadrupole_coupling_size_MHz": 0.194, "highest_NQR_line_MHz": 0.146}, "H14": {"Vzz_1e21_V_per_m2": 2.67, "asymmetry": 0.03, "isotope": "2H", "quadrupole_coupling_size_MHz": 0.185, "highest_NQR_line_MHz": 0.14}, "H15": {"Vzz_1e21_V_per_m2": 2.74, "asymmetry": 0.03, "isotope": "2H", "quadrupole_coupling_size_MHz": 0.189, "highest_NQR_line_MHz": 0.143}, "H16": {"Vzz_1e21_V_per_m2": 2.76, "asymmetry": 0.02, "isotope": "2H", "quadrupole_coupling_size_MHz": 0.191, "highest_NQR_line_MHz": 0.144}, "H17": {"Vzz_1e21_V_per_m2": 2.73, "asymmetry": 0.04, "isotope": "2H", "quadrupole_coupling_size_MHz": 0.189, "highest_NQR_line_MHz": 0.143}, "H18": {"Vzz_1e21_V_per_m2": 2.81, "asymmetry": 0.02, "isotope": "2H", "quadrupole_coupling_size_MHz": 0.194, "highest_NQR_line_MHz": 0.146}, "C1": {"Vzz_1e21_V_per_m2": 2.47, "asymmetry": 0.04}, "C2": {"Vzz_1e21_V_per_m2": 2.28, "asymmetry": 0.15}, "C3": {"Vzz_1e21_V_per_m2": 2.46, "asymmetry": 0.12}, "C4": {"Vzz_1e21_V_per_m2": 2.66, "asymmetry": 0.19}, "C5": {"Vzz_1e21_V_per_m2": 2.41, "asymmetry": 0.09}, "C6": {"Vzz_1e21_V_per_m2": 2.48, "asymmetry": 0.15}, "O1": {"Vzz_1e21_V_per_m2": 16.9, "asymmetry": 0.26, "isotope": "17O", "quadrupole_coupling_size_MHz": 10.5, "highest_NQR_line_MHz": 3.1}, "O2": {"Vzz_1e21_V_per_m2": 16.9, "asymmetry": 0.22, "isotope": "17O", "quadrupole_coupling_size_MHz": 10.5, "highest_NQR_line_MHz": 3.11}, "O3": {"Vzz_1e21_V_per_m2": 16.7, "asymmetry": 0.28, "isotope": "17O", "quadrupole_coupling_size_MHz": 10.3, "highest_NQR_line_MHz": 3.05}, "S1": {"Vzz_1e21_V_per_m2": -21.0, "asymmetry": 0.53, "isotope": "33S", "quadrupole_coupling_size_MHz": 35.2, "highest_NQR_line_MHz": 18.4}, "S2": {"Vzz_1e21_V_per_m2": -20.7, "asymmetry": 0.45, "isotope": "33S", "quadrupole_coupling_size_MHz": 34.8, "highest_NQR_line_MHz": 18.0}, "S3": {"Vzz_1e21_V_per_m2": -21.2, "asymmetry": 0.47, "isotope": "33S", "quadrupole_coupling_size_MHz": 35.5, "highest_NQR_line_MHz": 18.4}, "Cl1": {"Vzz_1e21_V_per_m2": 12.0, "asymmetry": 0.18, "Vzz_axis": "towards a neighbouring In", "isotope": "35Cl", "quadrupole_coupling_size_MHz": 23.7, "highest_NQR_line_MHz": 11.9}, "Cl2": {"Vzz_1e21_V_per_m2": 11.7, "asymmetry": 0.02, "Vzz_axis": "towards a neighbouring In", "isotope": "35Cl", "quadrupole_coupling_size_MHz": 23.1, "highest_NQR_line_MHz": 11.6}, "Cl3": {"Vzz_1e21_V_per_m2": 12.6, "asymmetry": 0.08, "Vzz_axis": "towards a neighbouring In", "isotope": "35Cl", "quadrupole_coupling_size_MHz": 24.9, "highest_NQR_line_MHz": 12.5}}}, "structure": {"cell": {"a": 7.815, "b": 8.707, "c": 13.185, "alpha": 76.68, "beta": 77.05, "gamma": 63.98}, "sites": [["In", "2i", 0.2397, 0.2233, 0.2531], ["H", "2i", 0.0658, 0.1713, 0.8396], ["H", "2i", 0.0991, 0.2304, 0.9542], ["H", "2i", 0.1039, 0.2463, 0.6427], ["H", "2i", 0.1491, 0.3551, 0.5142], ["H", "2i", 0.1564, 0.8648, 0.903], ["H", "2i", 0.2102, 0.2888, 0.8276], ["H", "2i", 0.1795, 0.8909, 0.0308], ["H", "2i", 0.2005, 0.901, 0.6725], ["H", "2i", 0.2809, 0.7845, 0.565], ["H", "2i", 0.2591, 0.6105, 0.4498], ["H", "2i", 0.3459, 0.1834, 0.5765], ["H", "2i", 0.3386, 0.7614, 0.3585], ["H", "2i", 0.367, 0.7231, 0.9644], ["H", "2i", 0.3622, 0.4999, 0.7903], ["H", "2i", 0.4264, 0.8794, 0.5928], ["H", "2i", 0.4782, 0.7145, 0.1566], ["H", "2i", 0.4917, 0.4578, 0.6075], ["H", "2i", 0.4979, 0.5303, 0.1096], ["C", "2i", 0.1645, 0.1909, 0.877], ["C", "2i", 0.1951, 0.2324, 0.5666], ["C", "2i", 0.2546, 0.8532, 0.9543], ["C", "2i", 0.2817, 0.8916, 0.5936], ["C", "2i", 0.3599, 0.6261, 0.3802], ["C", "2i", 0.5029, 0.5784, 0.1775], ["O", "2i", 0.302, 0.0595, 0.4058], ["O", "2i", 0.3622, 0.3701, 0.3091], ["O", "2i", 0.4546, 0.9498, 0.7825], ["S", "2i", 0.1606, 0.0831, 0.5093], ["S", "2i", 0.3074, 0.5646, 0.2742], ["S", "2i", 0.3728, -0.0061, 0.8948], ["Cl", "2i", 0.082, 0.5867, 0.6658], ["Cl", "2i", 0.1414, 1.0163, 0.2046], ["Cl", "2i", 0.2362, 0.4012, 0.0782]], "relaxed_in": "r²SCAN+rVV10", "starting_structure": "a measured one from the Crystallography Open Database"}, "ground_state": {"method": "r²SCAN+rVV10", "program": "dft", "energy_above_hull_meV_per_atom": 110, "magnetic_order": "none"}, "notes_on_the_results": {"notes": ["By Löwdin's projections, Cl1's p orbital along the axis of Vzz holds 1.72 electrons, and the two across it 1.93 each on average; Cl2's p orbital along the axis of Vzz holds 1.72 electrons, and the two across it 1.93 each on average; Cl3's p orbital along the axis of Vzz holds 1.71 electrons, and the two across it 1.93 each on average. These counts move charge from anions to cations, so they compare only between sites with like neighbours, and to about 0.03 electron. In our tests such counts followed large changes of a gradient, but not always those of about 10%.", "The remaining notes are on the crystal's structure and ground state.", "The crystal's relaxation moved far from the starting structure."]}, "run_times": {"this_property": ["r²SCAN+rVV10 single point with electric field gradients (68 atoms, 60 k-points): 61 s on 16 vCPUs (Intel Xeon).", "r²SCAN+rVV10 single point (68 atoms, 60 k-points): 59 s on 16 vCPUs (Intel Xeon).", "Together these used 32 vCPU-minutes."]}}